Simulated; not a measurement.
{"formula": "LiMnO4·3H2O", "space_group": "P6_3mc", "property": "Seebeck coefficient against doping and temperature", "of": {"carriers": "holes"}, "method": {"name": "Boltzmann equation at a constant relaxation time, on r²SCAN's bands with spin–orbit coupling and without rVV10", "program": "The DFT code and BoltzTraP2 26.3.1", "known_error": "In our only tests with gaps over 1 eV in r²SCAN, on three oxides and TiCoSb, whose gaps reach 2.2 eV, it fell short of all 14 measured coefficients, typically by a third."}, "notes": ["BoltzTraP2 interpolated the bands from 37 k-points that symmetry leaves distinct, and misses further points near the edges by about 2 meV.", "Each mass is that of one parabolic band with as many holes and the same conductivity or Seebeck coefficient.", "The values without an axis are for grains of all orientations side by side.", "While one sign of carrier conducts, the coefficient depends on how the relaxation time changes with energy, and not on its length. The second set of values has scattering in proportion to the density of states, which in doped crystals missed measurements by more, nearly always falling short, and sometimes had the wrong sign.", "Doping only moves the Fermi level in the static crystal's bands, which is crude at 10²¹ per cm³. Phonon drag and polarons are left out, and whether the crystal can be so doped or so heated isn't calculated.", "The remaining notes are on the crystal's structure and ground state.", "The gap in r²SCAN+rVV10 is typically 20 to 30% too narrow, by our tests."], "caution": "Some of these results are doubtful; see the notes after them.", "values": {"net_doping_per_cm3": [1e+18, 1e+19, 1e+20, 1e+21], "seebeck_coefficient_microvolt_per_K": {"300 K": [864, 666, 467, 266], "600 K": [885, 687, 488, 287], "900 K": [901, 702, 504, 304]}, "seebeck_coefficient_with_scattering_by_density_of_states_microvolt_per_K": {"300 K": [866, 668, 469, 268], "600 K": [881, 683, 484, 282], "900 K": [895, 696, 498, 297]}, "seebeck_coefficient_by_axis_microvolt_per_K": {"a": {"300 K": [885, 687, 488, 285], "600 K": [898, 699, 501, 299], "900 K": [912, 714, 515, 315]}, "c": {"300 K": [858, 660, 461, 261], "600 K": [881, 683, 484, 283], "900 K": [896, 698, 500, 299]}}, "conductivity_over_relaxation_time_1e18_per_ohm_m_s": {"300 K": [0.0019, 0.019, 0.19, 1.9], "600 K": [0.002, 0.02, 0.2, 2.0], "900 K": [0.0018, 0.018, 0.18, 1.8]}, "conductivity_over_relaxation_time_by_axis_1e18_per_ohm_m_s": {"a": {"300 K": [0.00061, 0.0061, 0.062, 0.66], "600 K": [0.00075, 0.0075, 0.075, 0.76], "900 K": [0.00071, 0.0071, 0.071, 0.71]}, "c": {"300 K": [0.0043, 0.043, 0.44, 4.5], "600 K": [0.0045, 0.045, 0.45, 4.5], "900 K": [0.004, 0.04, 0.4, 3.9]}}, "fermi_level_below_the_valence_band_top_eV": {"300 K": [-0.2, -0.14, -0.08, -0.02], "600 K": [-0.44, -0.32, -0.2, -0.07], "900 K": [-0.68, -0.51, -0.33, -0.14]}, "conductivity_mass_in_electron_masses": {"300 K": [15, 15, 15, 15], "600 K": [14, 14, 14, 14], "900 K": [16, 16, 16, 16]}, "seebeck_mass_in_electron_masses": {"300 K": [18, 18, 18, 17], "600 K": [10, 10, 10, 9.9], "900 K": [7.8, 7.8, 7.8, 7.5]}, "highest_power_factor_over_relaxation_time_1e10_W_per_m_K2_s": {"300 K": 14, "600 K": 17, "900 K": 16}, "doping_at_that_power_factor_per_cm3": {"300 K": 1e+21, "600 K": 1e+21, "900 K": 1e+21}, "seebeck_coefficient_at_that_power_factor_microvolt_per_K": {"300 K": 266, "600 K": 287, "900 K": 304}, "gap_of_these_bands_eV": 2.38}, "structure": {"cell": {"a": 7.6, "c": 5.236}, "sites": [["Li", "2a", 0, 0, 0], ["Mn", "2b", "1/3", "2/3", 0.2407], ["O", "2b", "1/3", "2/3", 0.9378], ["O", "6c", 0.1233, 0.8767, 0.7491], ["O", "6c", 0.4481, 0.5519, 0.3411], ["H", "12d", 0.0663, 0.3357, 0.763]], "relaxed_in": "r²SCAN+rVV10", "starting_structure": "a calculated one from the Materials Project"}, "ground_state": {"method": "r²SCAN+rVV10", "program": "dft", "energy_above_hull_meV_per_atom": 46, "magnetic_order": "none"}, "notes_on_the_results": {"notes": ["The holes are so heavy that they may hop rather than move in bands, which the calculation assumes.", "The bands have a gap of 2.38 eV, against a gap of 2.39 eV without spin–orbit coupling.", "Within 0.3 eV of their top, the valence bands have maxima at K (one valley), at Γ (one valley, 0.02 eV lower), at Γ (one valley, 0.04 eV lower), at K (2 valleys, 0.19 eV lower) and further off at other points. Valleys with a barrier of under 15 meV between them count as one.", "The highest power factor is sought among the dopings of 10¹⁷ to 10²¹ per cm³ that give the coefficient the carriers' own sign, and leave the Fermi level within 0.5 eV of the gap. At 300, 600 and 900 K it is still rising at one of those limits."]}, "run_times": {"this_property": ["r²SCAN single point, 2 runs (30 atoms): 12 s (45 k-points) and 18 s (175 k-points) on 4 vCPUs (AMD EPYC).", "r²SCAN single point with band energies (30 atoms, 45 k-points, bands at 37 k-points): 7 s on 16 vCPUs (AMD EPYC).", "r²SCAN single point with band energies (30 atoms, 45 k-points, bands at 12 k-points): 28 s on 4 vCPUs (AMD EPYC).", "r²SCAN+SOC single point with band energies, 2 runs (30 atoms, 45 k-points): 23 s (bands at 53 k-points) and 24 s (bands at 20 k-points) on 16 vCPUs.", "BoltzTraP2, band interpolation and Boltzmann transport (30 atoms, 32 bands, 37 irreducible k-points): 6 s on 4 vCPUs (AMD EPYC).", "BoltzTraP2, band interpolation and search for valleys (30 atoms, 32 bands, 37 irreducible k-points): 2 s on 4 vCPUs (AMD EPYC).", "Together these used 19 vCPU-minutes."]}}